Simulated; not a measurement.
{"formula": "PtAg6Au", "space_group": "P4/mmm", "property": "Bader charges", "method": {"name": "r²SCAN, with Bader's analysis of the density", "program": "our DFT code", "known_error": "In our tests on over 100 crystals, our DFT code's and VASP's mean charges of an element differed by 0.01 e in the median, and by about 0.3 e at most, in perchlorates, where our DFT code's match a calculation with all the electrons."}, "notes": ["A Bader charge is not an oxidation state: in a salt it's usually smaller, and in an alloy it also counts how the atoms share the space.", "Our own script averages the atoms' charges, and gives any maximum of the density on a bond between two like atoms of a non-metal or metalloid to those atoms.", "Electrons between the atoms, as in an electride, count as an atom's unless the density has a maximum there.", "The values leave out spin–orbit coupling."], "structure": {"cell": {"a": 4.077, "c": 8.155}, "sites": [["Pt", "1a", 0, 0, 0], ["Ag", "1c", 0.5, 0.5, 0], ["Ag", "1d", 0.5, 0.5, 0.5], ["Ag", "4i", 0, 0.5, 0.2461], ["Au", "1b", 0, 0, 0.5]], "relaxed_in": "r²SCAN", "starting_structure": "a calculated one from the Alexandria database"}, "values": {"mean_charges_e": {"Pt": -0.48, "Ag": 0.14, "Au": -0.34}, "mean_basin_volumes_Å3": {"Pt": 19.6, "Ag": 16.0, "Au": 19.7}}, "ground_state": {"method": "r²SCAN", "program": "our DFT code", "energy_above_hull_meV_per_atom": 7, "magnetic_order": "none"}, "run_times": {"this_property": ["Our DFT code, r²SCAN single point with Bader charges (8 atoms, 648 k-points): 19 s on 4 vCPUs (AMD EPYC)."]}}